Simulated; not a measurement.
{"formula": "LaMgGa3", "space_group": "Cmcm", "property": "orbital make-up of the electronic states", "method": {"name": "r²SCAN, with Löwdin's projections of the states", "program": "our DFT code", "known_error": "In our tests on 61 crystals, our DFT code and VASP agreed within 0.05 eV on a centre and 1 point on a share nine times in ten, but another choice of orbitals often changes a share by 10 to 60% of itself, and typically moves a centre by 0.1 eV, or by 0.3 for an early metal's d and 0.7 for a metal's p."}, "notes": ["Our DFT code projects the states on free atoms' orbitals, made orthogonal by Löwdin's method, and our own script averages over energy, so counts and shares are approximate.", "A shell's centre is the mean energy of the middle 80% of its filled states, over all its element's atoms, and its marks are the means around their 10% and 90% points. Its count includes its share of the bonds, so a formally empty shell has one too.", "Energies are from the Fermi level, and states are counted down to −12 eV, or −17 for La 5d, Ga 4s and Ga 4p. A shell may have gaps between its marks, so its centre is a mean and needn't be a level. Weight in a distant band can pull a mark far out, and the centre too.", "Densities of states are of both spins, and are converged to about 5%, except beside narrow peaks and in dips. Those at the Fermi level are averaged over about 0.1 eV, so beside a steep edge they take in its tail.", "The rest of the states lies in shells that aren't named, such as most elements' outer s, or in no orbital, as between the atoms. Most metals' empty p shells aren't projected on, so their neighbours' counts and shares take in part of that weight.", "The d shell of La is wide enough to take in part of the neighbours' states, so its weight in the filled states and at the Fermi level can be too high.", "The f shell of La is empty in the free atom, so its count is mixed in from other states, and its weight in the filled states and at the Fermi level depends much on the projection."], "caution": "The crystal's structure or ground state is in some doubt; see the notes after the results.", "structure": {"cell": {"a": 4.364, "b": 24.325, "c": 4.245}, "sites": [["La", "4c", 0, 0.0783, 0.25], ["Mg", "4c", 0, 0.7946, 0.25], ["Ga", "4c", 0, 0.3722, 0.25], ["Ga", "4c", 0, 0.4747, 0.25], ["Ga", "4c", 0, 0.6831, 0.25]], "relaxed_in": "r²SCAN", "starting_structure": "a calculated one from the Alexandria database"}, "values": {"filled_shells": {"La 5d": {"electrons_per_atom": 2.1, "centre_eV": -1.97, "lower_mark_eV": -6.9, "upper_mark_eV": -0.2}, "La 4f": {"electrons_per_atom": 0.1, "centre_eV": -1.49, "lower_mark_eV": -4.7, "upper_mark_eV": -0.2}, "Ga 4s": {"electrons_per_atom": 1.1, "centre_eV": -6.52, "lower_mark_eV": -8.7, "upper_mark_eV": -2.7}, "Ga 4p": {"electrons_per_atom": 2.4, "centre_eV": -2.39, "lower_mark_eV": -6.7, "upper_mark_eV": -0.5}}, "states_at_the_fermi_level_per_eV_per_atom": 0.45, "mean_states_per_eV_per_atom_in_ranges_from_the_fermi_level": {"−1.5 to 0 eV": 0.6, "−0.3 to 0 eV": 0.48, "0 to 0.3 eV": 0.35, "0 to 1.5 eV": 0.32}, "shares_at_the_fermi_level_percent": {"Ga 4p": 50, "La 5d": 38, "Ga 4s": 4, "La 4f": 3, "the rest": 5}, "states_at_the_fermi_level_per_eV_per_atom_of_its_element": {"La 5d": 0.86, "La 4f": 0.072, "Ga 4s": 0.028, "Ga 4p": 0.37}}, "ground_state": {"method": "r²SCAN", "program": "our DFT code", "energy_above_hull_meV_per_atom": 13, "magnetic_order": "none"}, "notes_on_the_results": {"notes": ["Within 1.5 eV of the Fermi level the density of states, per eV and atom and averaged over about 0.1 eV, is highest (0.88) at −0.90 eV. It stays above half of that from −1.93 to +0.03 eV, which reaches beyond those 1.5 eV. Within 1.5 eV of the Fermi level it is lowest (0.20) at +1.00 eV.", "The remaining notes are on the crystal's structure and ground state.", "Another structure of this formula, one from Alexandria in space group I-4m2, lies 7 meV per atom below the crystal."]}, "run_times": {"this_property": ["Our DFT code, r²SCAN single point with density of states (10 atoms, 576 k-points, 3,600-point k-mesh for the density of states): 59 s on 16 vCPUs (AMD EPYC)."]}}